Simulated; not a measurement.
{"material": "Ir(001) on Mg-ended KMgF₃(001) (cubic perovskite structure)", "family": "metal films on oxides and halides", "design": {"metal": "Ir(001)", "substrate": "KMgF3(001):Mg"}, "interface": "Ir(001) on Mg-ended KMgF₃(001) (cubic perovskite structure)", "metal_structure": "fcc", "model": "A clean film on a clean face, at 0 K. It is strained to a common cell with at least six of its atoms to a layer, and never to a smaller one or a multiple of that, even where the two lattices match, so it usually meets the face at many different sites. The work of adhesion is the work to part them, or twice the metal's surface energy if that is less. The contact angle follows from it by the Young–Dupré equation.", "method": "r²SCAN+rVV10 with PAW at 450 eV, in the DFT code. The learned potential PET-MAD searched for the face's reconstruction and the film's placing, and DFT relaxed the lowest that it found, with the ceramic's lower half held and the film's outer layers rigid. There is no dipole correction. Each material's crystal and surface energy, and an insulator's band edges, were calculated once beforehand, and aren't among this design's timed runs.", "check_against_measurements": {"summary": "The work of adhesion was compared with published wetting, mostly read at second hand (Harding 1970, Ogino 1973, Li 1992, Gladkikh 2015, and others). Nearly all is of liquid drops, whose works were divided by 0.78, the median ratio of the liquids' measured tensions to the calculated surface energies. On 46 pairs, changes were 0.73 J/m² off, against 0.84 for predicting none, but changes of substrate alone were no better than predicting none, and Fe, Co and Ni on silica came out about 1 J/m² too low. So the least change is supported only for a change of metal. A single contact angle, fitted to all pairs, does better, at 0.60. Pairs that reacted in the laboratory were left out, though some are allowed here, such as Ti on MgO. The angle was not scored, and the height and the barrier are unchecked. Three pairs that were found later, on Y₂O₃ and BaTiO₃, were missed by 0.4 to 0.6 J/m², and leave those figures nearly as they are. Only 16 of the listed crystals were compared, so the rest are unchecked, as are films of Sb, Bi and compounds.", "properties": {"work of adhesion": {"bar": "missed, with an error in a change of 0.73 J/m² where at most 0.45 was allowed, and 73% of signs right where 80% were needed", "least_change_taken_as_resolved": "0.8 J/m²"}}, "failed": {"a work of adhesion's change between two substrates": "an error in a change of 0.68 J/m², against a bar of 0.45 and 0.60 for predicting no change"}}, "known_limit": "The work to part is the strained film's, while the metal's surface energy is the unstrained one. The contact angle, the cap on the work of adhesion and any interface energy therefore mix the two, and may be biased where the strain changes the film's area by over 5%, as it does in this cell. The size of that bias wasn't calculated.", "warnings": ["This face's ending names its highest atoms, or an ionic crystal's highest cation, which needn't make up its whole outer plane."], "work_of_adhesion_J_per_m2": 0.6, "work_to_part_J_per_m2": 0.6, "work_to_part_before_sides_relax_J_per_m2": 0.74, "work_to_part_by_PET_MAD_J_per_m2": 0.15, "given_back_as_sides_relax_J_per_m2": {"film": 0.03, "ceramic": 0.11}, "contact_angle_degrees": 146, "metal_surface_energy_J_per_m2": 3.55, "ceramic_surface_energy_mean_of_both_faces_J_per_m2": 0.71, "first_layer_above_highest_ceramic_atom_angstrom": 2.38, "first_layer_to_nearest_ceramic_atom": {"Ir–K": {"least_angstrom": 4.77, "mean_angstrom": 4.98, "film_atoms": 9, "film_atoms_near_the_least": 7, "near_means_within_angstrom": 0.35}, "Ir–F": {"least_angstrom": 2.35, "mean_angstrom": 2.98, "film_atoms": 9, "film_atoms_near_the_least": 3, "near_means_within_angstrom": 0.35}, "Ir–Mg": {"least_angstrom": 2.93, "mean_angstrom": 3.28, "film_atoms": 9, "film_atoms_near_the_least": 4, "near_means_within_angstrom": 0.35}}, "in_the_top_angstrom_of_a_cell_of_the_bare_face": "2 F and 1 Mg", "area_angstrom2": 62.8, "film_principal_strains": [-0.0258, -0.0258], "angle_as_laid_between_film_shortest_in_plane_bond_and_face_shortest_repeat_degrees": 0.0, "k_mesh": [3, 3, 1], "electron_barrier_with_HSE06_edges_eV": 5.32, "ceramic_HSE06_gap_on_its_mesh_eV": 9.72, "barrier_range_over_the_middle_atoms_eV": 0.19, "barrier_definition": "The bulk's HSE06 conduction edge, lined up on the electrostatic potential at the slab's middle atoms, less the slab's r²SCAN+rVV10 Fermi level. The range is the span of those atoms' line-ups. That span is between single sites of a thin, relaxed slab, and isn't the mean's error. In 173 test designs the innermost atoms alone moved the mean by at most about 0.25 eV.", "bulk_HSE06_and_r2SCAN_edges_seconds_on_16_CPUs": 21, "crystals": ["KMgF₃ is indexed in Pm-3m, with a = 3.962 Å, as DFT relaxed it. It started from the Crystallography Open Database's entry 9006966, which PET-MAD relaxed first."], "structure_relaxed_by_PET_MAD": {"cell_angstrom": [[7.924, 0.0, 0.0], [0.0, 7.924, 0.0], [0.0, 0.0, 29.668]], "elements": ["K", "K", "K", "K", "F", "F", "F", "F", "Mg", "Mg", "Mg", "Mg", "F", "F", "F", "F", "F", "F", "F", "F", "K", "K", "K", "K", "F", "F", "F", "F", "Mg", "Mg", "Mg", "Mg", "F", "F", "F", "F", "F", "F", "F", "F", "K", "K", "K", "K", "F", "F", "F", "F", "Mg", "Mg", "Mg", "Mg", "F", "F", "F", "F", "F", "F", "F", "F", "Ir", "Ir", "Ir", "Ir", "Ir", "Ir", "Ir", "Ir", "Ir", "Ir", "Ir", "Ir", "Ir", "Ir", "Ir", "Ir", "Ir", "Ir", "Ir", "Ir", "Ir", "Ir", "Ir", "Ir", "Ir", "Ir", "Ir", "Ir", "Ir", "Ir", "Ir", "Ir", "Ir", "Ir", "Ir", "Ir"], "positions_angstrom": [[0.0, 7.924, 5.567], [0.0, 3.962, 5.567], [3.963, 7.924, 5.567], [3.963, 3.962, 5.567], [1.981, 1.981, 5.5], [1.981, 5.943, 5.5], [5.943, 1.981, 5.5], [5.943, 5.943, 5.5], [1.981, 1.981, 7.466], [1.981, 5.943, 7.466], [5.943, 1.981, 7.466], [5.943, 5.943, 7.466], [0.0, 1.981, 7.494], [0.0, 5.943, 7.494], [3.962, 1.981, 7.494], [3.962, 5.943, 7.494], [1.981, 0.0, 7.494], [1.981, 3.962, 7.494], [5.943, 0.0, 7.494], [5.943, 3.962, 7.494], [0.0, 0.0, 9.465], [0.0, 3.962, 9.465], [3.962, 0.0, 9.465], [3.962, 3.962, 9.465], [1.981, 1.981, 9.465], [1.981, 5.943, 9.465], [5.943, 1.981, 9.465], [5.943, 5.943, 9.465], [1.977, 1.986, 11.462], [1.978, 5.941, 11.461], [5.945, 1.984, 11.46], [5.944, 5.944, 11.46], [-0.001, 1.98, 11.447], [-0.001, 5.946, 11.448], [3.96, 1.98, 11.479], [3.96, 5.946, 11.477], [1.98, 0.001, 11.488], [1.98, 3.963, 11.444], [5.938, 0.001, 11.472], [5.939, 3.963, 11.453], [-0.003, 0.0, 13.48], [-0.01, 3.964, 13.488], [3.964, 0.0, 13.48], [3.964, 3.963, 13.479], [1.937, 2.039, 13.464], [1.942, 5.889, 13.462], [5.98, 2.008, 13.458], [5.976, 5.919, 13.456], [1.988, 1.972, 15.427], [1.987, 5.956, 15.425], [5.932, 1.976, 15.424], [5.933, 5.952, 15.423], [-0.003, 1.972, 15.543], [-0.002, 5.951, 15.529], [3.959, 1.988, 15.387], [3.959, 5.938, 15.389], [1.97, 0.001, 15.374], [1.996, 3.964, 15.594], [5.942, 0.001, 15.4], [5.933, 3.964, 15.502], [10.474, 3.975, 18.354], [10.483, 1.327, 18.395], [10.482, 6.626, 18.395], [7.828, 3.976, 18.402], [7.835, 1.338, 18.362], [7.835, 6.611, 18.364], [13.126, 3.976, 18.368], [13.115, 1.333, 18.393], [13.115, 6.621, 18.393], [11.795, 5.297, 20.27], [11.795, 2.664, 20.27], [11.797, 0.018, 20.311], [9.157, 5.301, 20.281], [9.157, 2.659, 20.28], [9.152, 0.018, 20.274], [6.513, 5.303, 20.287], [6.513, 2.658, 20.287], [6.518, 0.018, 20.269], [10.475, 3.981, 22.251], [10.475, 1.34, 22.251], [10.475, 6.622, 22.251], [7.834, 3.981, 22.251], [7.834, 1.34, 22.251], [7.834, 6.622, 22.251], [13.117, 3.981, 22.251], [13.117, 1.34, 22.251], [13.117, 6.622, 22.251], [11.796, 5.302, 24.168], [11.796, 2.66, 24.168], [11.796, 0.019, 24.168], [9.154, 5.302, 24.168], [9.154, 2.66, 24.168], [9.154, 0.019, 24.168], [6.513, 5.302, 24.168], [6.513, 2.66, 24.168], [6.513, 0.019, 24.168]]}, "structure_relaxed_by_DFT": {"cell_angstrom": [[7.924, 0.0, 0.0], [0.0, 7.924, 0.0], [0.0, 0.0, 29.668]], "elements": ["K", "K", "K", "K", "F", "F", "F", "F", "Mg", "Mg", "Mg", "Mg", "F", "F", "F", "F", "F", "F", "F", "F", "K", "K", "K", "K", "F", "F", "F", "F", "Mg", "Mg", "Mg", "Mg", "F", "F", "F", "F", "F", "F", "F", "F", "K", "K", "K", "K", "F", "F", "F", "F", "Mg", "Mg", "Mg", "Mg", "F", "F", "F", "F", "F", "F", "F", "F", "Ir", "Ir", "Ir", "Ir", "Ir", "Ir", "Ir", "Ir", "Ir", "Ir", "Ir", "Ir", "Ir", "Ir", "Ir", "Ir", "Ir", "Ir", "Ir", "Ir", "Ir", "Ir", "Ir", "Ir", "Ir", "Ir", "Ir", "Ir", "Ir", "Ir", "Ir", "Ir", "Ir", "Ir", "Ir", "Ir"], "positions_angstrom": [[0.0, 7.924, 5.567], [0.0, 3.962, 5.567], [3.963, 7.924, 5.567], [3.963, 3.962, 5.567], [1.981, 1.981, 5.5], [1.981, 5.943, 5.5], [5.943, 1.981, 5.5], [5.943, 5.943, 5.5], [1.981, 1.981, 7.466], [1.981, 5.943, 7.466], [5.943, 1.981, 7.466], [5.943, 5.943, 7.466], [0.0, 1.981, 7.494], [0.0, 5.943, 7.494], [3.962, 1.981, 7.494], [3.962, 5.943, 7.494], [1.981, 0.0, 7.494], [1.981, 3.962, 7.494], [5.943, 0.0, 7.494], [5.943, 3.962, 7.494], [0.0, 0.0, 9.465], [0.0, 3.962, 9.465], [3.962, 0.0, 9.465], [3.962, 3.962, 9.465], [1.981, 1.981, 9.465], [1.981, 5.943, 9.465], [5.943, 1.981, 9.465], [5.943, 5.943, 9.465], [1.977, 1.991, 11.449], [1.977, 5.933, 11.448], [5.95, 1.984, 11.438], [5.95, 5.939, 11.438], [0.004, 1.975, 11.434], [0.003, 5.948, 11.435], [3.962, 1.976, 11.49], [3.962, 5.947, 11.487], [1.986, -0.0, 11.517], [1.987, 3.962, 11.42], [5.941, -0.0, 11.476], [5.941, 3.962, 11.431], [0.0, -0.001, 13.438], [-0.019, 3.964, 13.445], [3.975, -0.001, 13.43], [3.98, 3.962, 13.438], [1.9, 2.119, 13.455], [1.905, 5.805, 13.452], [6.029, 2.051, 13.425], [6.024, 5.873, 13.423], [2.011, 1.947, 15.404], [2.01, 5.976, 15.402], [5.928, 1.962, 15.378], [5.93, 5.96, 15.377], [0.007, 1.969, 15.588], [0.008, 5.95, 15.567], [3.968, 1.982, 15.252], [3.968, 5.942, 15.254], [1.974, -0.0, 15.225], [2.067, 3.963, 15.802], [5.964, -0.001, 15.255], [5.923, 3.961, 15.535], [10.472, 3.975, 18.106], [10.472, 1.327, 18.221], [10.472, 6.623, 18.22], [7.819, 3.976, 18.217], [7.832, 1.335, 18.146], [7.832, 6.614, 18.15], [13.123, 3.975, 18.154], [13.117, 1.334, 18.211], [13.117, 6.616, 18.21], [11.788, 5.287, 20.037], [11.788, 2.663, 20.038], [11.796, 0.013, 20.082], [9.152, 5.292, 20.053], [9.151, 2.658, 20.052], [9.148, 0.013, 20.05], [6.51, 5.296, 20.061], [6.51, 2.654, 20.061], [6.516, 0.013, 20.044], [10.472, 3.974, 22.035], [10.472, 1.333, 22.035], [10.472, 6.616, 22.035], [7.831, 3.974, 22.035], [7.831, 1.333, 22.035], [7.831, 6.616, 22.035], [13.114, 3.974, 22.035], [13.114, 1.333, 22.035], [13.114, 6.616, 22.035], [11.793, 5.295, 23.952], [11.793, 2.654, 23.952], [11.793, 0.012, 23.952], [9.151, 5.295, 23.952], [9.151, 2.654, 23.952], [9.151, 0.012, 23.952], [6.51, 5.295, 23.952], [6.51, 2.654, 23.952], [6.51, 0.012, 23.952]]}, "notes_on_the_results": {"warnings": ["The ceramic's top, from which the height is taken, is at its highest F, and 0.33 Å above the bare face's. Of the atoms in its outer 1 Å, 2 of 8 F have risen by 0.12 to 0.33 Å and 4 of 8 F have sunk by 0.22 to 0.25 Å. The rest have kept their heights within 0.1 Å."]}, "run_times": ["search of a film's placings with PET-MAD (96 atoms): 97 s on 16 vCPUs (AMD EPYC).", "r²SCAN+rVV10 relaxation of a slab, 5 runs (36 to 96 atoms): 26 to 200 s each on 16 vCPUs (AMD EPYC, Intel Xeon).", "r²SCAN+rVV10 levels of a slab (96 atoms): 50 s on 16 vCPUs (AMD EPYC)."]}